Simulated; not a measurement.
{"formula": "C6H12N2O4", "space_group": "P2_1", "property": "electric field gradients and quadrupole couplings", "method": {"name": "r²SCAN+rVV10", "program": "dft", "known_error": "In our tests on 74 crystals, 83 quadrupole couplings of various elements lay typically 10% from the measured ones, and within 25% four times in five, though small ones can be far off."}, "notes": ["The gradients are for atoms at rest. Vzz is the tensor's principal value of largest size. A coupling is the size of eQVzz/h, for the isotope's tabulated quadrupole moment Q (Stone, IAEA, INDC(NDS)-0833, 2021). A site's number counts its element's sites in the structure's order.", "Our tests had no ²H, and no ¹⁴N in a molecule. Where water or a CH₃, NH₃ or NH₄ group turns, a measured coupling is an average, and can be far smaller.", "The remaining notes are on the crystal's structure and ground state.", "In a crystal of molecules, the gap in r²SCAN+rVV10 was typically 35 to 45% narrower than by G₀W₀ in our tests."], "caution": "Some of these results are doubtful; see the notes after them.", "values": {"sites": {"C1": {"Vzz_1e21_V_per_m2": 1.03, "asymmetry": 0.18}, "C2": {"Vzz_1e21_V_per_m2": 2.75, "asymmetry": 0.26}, "C3": {"Vzz_1e21_V_per_m2": 3.33, "asymmetry": 0.61}, "C4": {"Vzz_1e21_V_per_m2": 3.03, "asymmetry": 0.15}, "C5": {"Vzz_1e21_V_per_m2": 3.94, "asymmetry": 0.37}, "C6": {"Vzz_1e21_V_per_m2": 3.37, "asymmetry": 0.29}, "H1": {"Vzz_1e21_V_per_m2": 2.86, "asymmetry": 0.04, "isotope": "2H", "quadrupole_coupling_size_MHz": 0.198, "highest_NQR_line_MHz": 0.15}, "H2": {"Vzz_1e21_V_per_m2": 3.12, "asymmetry": 0.22, "isotope": "2H", "quadrupole_coupling_size_MHz": 0.216, "highest_NQR_line_MHz": 0.174}, "H3": {"Vzz_1e21_V_per_m2": 2.8, "asymmetry": 0.02, "isotope": "2H", "quadrupole_coupling_size_MHz": 0.194, "highest_NQR_line_MHz": 0.146}, "H4": {"Vzz_1e21_V_per_m2": 2.75, "asymmetry": 0.03, "isotope": "2H", "quadrupole_coupling_size_MHz": 0.19, "highest_NQR_line_MHz": 0.144}, "H5": {"Vzz_1e21_V_per_m2": 2.62, "asymmetry": 0.06, "isotope": "2H", "quadrupole_coupling_size_MHz": 0.181, "highest_NQR_line_MHz": 0.139}, "H6": {"Vzz_1e21_V_per_m2": 2.68, "asymmetry": 0.07, "isotope": "2H", "quadrupole_coupling_size_MHz": 0.185, "highest_NQR_line_MHz": 0.142}, "H7": {"Vzz_1e21_V_per_m2": 2.49, "asymmetry": 0.06, "isotope": "2H", "quadrupole_coupling_size_MHz": 0.172, "highest_NQR_line_MHz": 0.132}, "H8": {"Vzz_1e21_V_per_m2": 2.59, "asymmetry": 0.18, "isotope": "2H", "quadrupole_coupling_size_MHz": 0.179, "highest_NQR_line_MHz": 0.142}, "H9": {"Vzz_1e21_V_per_m2": 2.68, "asymmetry": 0.06, "isotope": "2H", "quadrupole_coupling_size_MHz": 0.185, "highest_NQR_line_MHz": 0.142}, "H10": {"Vzz_1e21_V_per_m2": 2.14, "asymmetry": 0.08, "isotope": "2H", "quadrupole_coupling_size_MHz": 0.148, "highest_NQR_line_MHz": 0.114}, "H11": {"Vzz_1e21_V_per_m2": 2.06, "asymmetry": 0.02, "isotope": "2H", "quadrupole_coupling_size_MHz": 0.143, "highest_NQR_line_MHz": 0.108}, "H12": {"Vzz_1e21_V_per_m2": 2.58, "asymmetry": 0.06, "isotope": "2H", "quadrupole_coupling_size_MHz": 0.178, "highest_NQR_line_MHz": 0.136}, "O1": {"Vzz_1e21_V_per_m2": 15.7, "asymmetry": 0.94, "isotope": "17O", "quadrupole_coupling_size_MHz": 9.74, "highest_NQR_line_MHz": 2.6}, "O2": {"Vzz_1e21_V_per_m2": -14.2, "asymmetry": 0.39, "isotope": "17O", "quadrupole_coupling_size_MHz": 8.76, "highest_NQR_line_MHz": 2.56}, "O3": {"Vzz_1e21_V_per_m2": -12.7, "asymmetry": 0.37, "isotope": "17O", "quadrupole_coupling_size_MHz": 7.88, "highest_NQR_line_MHz": 2.3}, "O4": {"Vzz_1e21_V_per_m2": -10.7, "asymmetry": 0.96, "isotope": "17O", "quadrupole_coupling_size_MHz": 6.61, "highest_NQR_line_MHz": 1.76}, "N1": {"Vzz_1e21_V_per_m2": -7.44, "asymmetry": 0.28, "Vzz_axis": "at 86° to the line to its nearest atom, an H", "isotope": "14N", "quadrupole_coupling_size_MHz": 3.68, "highest_NQR_line_MHz": 3.02}, "N2": {"Vzz_1e21_V_per_m2": 3.26, "asymmetry": 0.19, "Vzz_axis": "towards a neighbouring C", "isotope": "14N", "quadrupole_coupling_size_MHz": 1.61, "highest_NQR_line_MHz": 1.29}}}, "structure": {"cell": {"a": 4.778, "b": 14.662, "c": 5.911, "beta": 109.58}, "sites": [["C", "2a", 0.0273, 0, 0.2297], ["C", "2a", 0.2604, 0.467, 0.9559], ["C", "2a", 0.3069, 0.2882, 0.5539], ["C", "2a", 0.3383, 0.2516, 0.3206], ["C", "2a", 0.3944, 0.5417, 0.1436], ["C", "2a", 0.4257, 0.3272, 0.1809], ["H", "2a", 0.014, 0.5562, 0.6651], ["H", "2a", 0.0052, 0.3756, 0.0886], ["H", "2a", 0.1327, 0.9457, 0.3553], ["H", "2a", 0.1826, 0.0233, 0.1419], ["H", "2a", 0.1244, 0.223, 0.2111], ["H", "2a", 0.1845, 0.3523, 0.5146], ["H", "2a", 0.2248, 0.7046, 0.5362], ["H", "2a", 0.2895, 0.1808, 0.7521], ["H", "2a", 0.4227, 0.4518, 0.8675], ["H", "2a", 0.4333, 0.6492, 0.7878], ["H", "2a", 0.4691, 0.6257, 0.5188], ["H", "2a", 0.4713, 0.8015, 0.3157], ["O", "2a", 0.1486, 0.2265, 0.6487], ["O", "2a", 0.3161, 0.8338, 0.819], ["O", "2a", 0.4049, 0.5299, 0.3543], ["O", "2a", 0.4832, 0.613, 0.0646], ["N", "2a", 0.2064, 0.3842, 0.0672], ["N", "2a", 0.4354, 0.6789, 0.627]], "relaxed_in": "r²SCAN+rVV10", "starting_structure": "a measured one from the Crystallography Open Database"}, "ground_state": {"method": "r²SCAN+rVV10", "program": "dft", "energy_above_hull_meV_per_atom": 123, "magnetic_order": "none"}, "notes_on_the_results": {"notes": ["By Löwdin's projections, N1's p orbital along the axis of Vzz holds 1.59 electrons, and the two across it 1.24 each on average; N2's p orbital along the axis of Vzz holds 1.25 electrons, and the two across it 1.43 each on average. These counts move charge from anions to cations, so they compare only between sites with like neighbours, and to about 0.03 electron. In our tests such counts followed large changes of a gradient, but not always those of about 10%.", "Where the asymmetry is near 1, Vzz's sign and axis say little."]}, "run_times": {"this_property": ["r²SCAN+rVV10 single point with electric field gradients (48 atoms, 112 k-points): 24 s on 16 vCPUs (Intel Xeon).", "r²SCAN+rVV10 single point (48 atoms, 112 k-points): 58 s on 16 vCPUs (Intel Xeon).", "Together these used 22 vCPU-minutes."]}}